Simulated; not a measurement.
{"formula": "Sr3SiO", "space_group": "Pnma", "property": "electronic permittivity and Born charges", "method": {"name": "HSE06 perturbation theory, with the ions held, on the structure from r²SCAN+rVV10", "program": "dft", "known_error": "In our tests of HSE06 on 19 crystals without moments, the electronic permittivity was typically 2% from the measured one, and at worst 35% too low."}, "notes": ["The structure's stability wasn't tested in HSE06."], "caution": "Some of these results are doubtful; see the notes after them.", "structure": {"cell": {"a": 7.099, "b": 10.044, "c": 7.103}, "sites": [["Sr", "4c", 0.0069, 0.25, 0.0559], ["Sr", "8d", 0.2235, 0.0289, 0.7233], ["Si", "4c", 0.4811, 0.25, -0.004], ["O", "4a", 0, 0, 0]], "relaxed_in": "r²SCAN+rVV10", "starting_structure": "a measured one from the Crystallography Open Database"}, "values": {"electronic_permittivity": null, "refractive_index": null, "principal_refractive_indices": null, "birefringence": null, "reflectance_below_the_gap": null, "electronic_polarisability_Å3_per_formula_unit": null, "electronic_permittivity_tensor": null, "born_charges_e": null}, "ground_state": {"method": "r²SCAN+rVV10", "program": "dft", "energy_above_hull_meV_per_atom": 0, "magnetic_order": "none"}, "notes_on_the_results": {"notes": ["The numbers that follow are only as calculated, and are too unsure to count as results. The response to a field didn't converge with the k-points of our usual mesh, and no finer one was run.", "Electronic permittivity ε∞, with the ions held: 9.74 along a, 9.91 along b and 9.85 along c, with a mean of 9.83. Well below the gap and above the vibrations, the mean gives a refractive index of 3.136, and the birefringence is 0.028.", "Born charges in e, as means over directions: Sr1 +2.31 (principal values +1.90, +2.41 and +2.64), Sr2 +2.33 (principal values +1.86, +2.52 and +2.62), Si −3.88, O −3.10.", "Where the gap without exact exchange is narrow or closed, as it is here, HSE06's electronic permittivity can be far off.", "The remaining notes are on the crystal's structure and ground state.", "In r²SCAN+rVV10, a gap as narrow as this crystal's is often half the real one, or less."]}, "run_times": {"this_property": ["HSE06 single point (20 atoms, 3×3×3 k-mesh): 59 s on 16 vCPUs (AMD EPYC).", "HSE06 DFPT permittivity and Born charges with their ground state (20 atoms, 3×3×3 k-mesh): 76 min on 16 vCPUs (AMD EPYC).", "Together these used 21 vCPU-hours."]}}